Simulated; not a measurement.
{"material": "amorphous Si₄₅Al₃₂P₂₃ oxide", "nominal_atomic_percent": {"Al": 10.83, "O": 66.16, "P": 7.78, "Si": 15.23}, "how_its_cells_were_made": "The learned potential PET-MAD-S 1.6 cooled 6 melts of about 98 atoms (starting temperature 4000 to 4500 K) at 89 to 99 K/ps, with its pressure corrected to DFT's, to 45% of their starting temperature, and then to 300 K in a few ps. VASP, in r²SCAN+rVV10 without spin, then relaxed each glass's atoms and volume at 0 K. Springs kept the hot anions from pairing. So fast a quench leaves more disorder than a real glass has, and the composition may really crystallise or unmix.", "cell": "Number 4 of 6. One cell's values scatter about the glass's.", "atoms_in_the_cell": {"Al": 12, "O": 68, "P": 8, "Si": 15}, "structure": {"method": "A learned potential's quench, last relaxed in r²SCAN+rVV10 by our DFT code.", "cubic_cell_side_angstrom": 11.36, "positions_angstrom": {"Al": [[5.64, 2.44, 6.6], [6.84, 1.05, 10.43], [9.01, 7.39, 11.08], [9.85, 7.05, 7.91], [11.08, 6.26, 5.22], [4.06, 9.1, 6.01], [9.66, 11.17, 5.98], [2.25, 2.34, 4.3], [2.69, 3.55, 7.22], [8.69, 2.36, 4.13], [7.03, 6.54, 9.5], [8.13, 7.19, 5.49]], "O": [[5.66, 0.95, 9.15], [3.19, 10.15, 2.16], [4.69, 3.61, 1.39], [1.4, 9.93, 8.64], [3.73, 5.5, 2.71], [3.97, 2.58, 10.41], [8.05, 10.49, 6.69], [1.2, 6.38, 6.19], [5.62, 9.16, 11.02], [10.36, 10.0, 9.7], [10.39, 10.04, 4.85], [8.73, 7.13, 9.33], [6.82, 6.06, 5.13], [10.72, 11.11, 7.36], [5.01, 0.52, 2.99], [3.28, 5.19, 6.87], [9.37, 1.34, 5.29], [3.28, 7.68, 6.82], [5.59, 7.37, 9.09], [10.03, 6.19, 0.3], [3.75, 3.25, 3.72], [11.08, 9.44, 2.34], [7.22, 7.1, 11.33], [5.66, 1.14, 5.5], [6.69, 9.65, 8.64], [1.46, 3.98, 8.46], [3.21, 10.42, 6.71], [2.5, 0.74, 3.74], [4.06, 8.8, 4.31], [3.0, 0.62, 8.89], [2.69, 7.64, 2.32], [7.95, 3.91, 4.72], [2.97, 6.08, 0.32], [5.58, 3.97, 5.7], [7.28, 1.68, 3.41], [10.27, 1.29, 9.96], [2.05, 2.73, 5.92], [7.79, 8.03, 7.02], [9.59, 6.42, 6.22], [0.99, 2.93, 3.25], [9.4, 3.54, 8.59], [7.07, 4.9, 9.03], [4.99, 7.15, 1.39], [8.11, 11.25, 10.56], [9.34, 8.81, 0.64], [10.81, 8.43, 7.72], [4.2, 2.65, 7.75], [10.94, 5.74, 8.51], [11.07, 4.8, 4.28], [7.08, 2.68, 7.51], [6.76, 8.86, 2.01], [9.86, 3.07, 2.95], [0.12, 4.66, 1.79], [10.18, 3.59, 11.17], [1.53, 9.26, 4.1], [6.81, 10.52, 4.15], [0.84, 5.16, 10.56], [5.93, 4.53, 3.32], [5.78, 9.28, 6.39], [10.26, 11.1, 0.69], [1.96, 6.43, 8.59], [3.98, 9.54, 9.04], [8.77, 10.32, 2.52], [3.33, 1.3, 1.24], [7.88, 2.55, 10.08], [5.92, 1.47, 0.45], [10.96, 7.53, 4.1], [8.14, 8.24, 4.14]], "P": [[0.92, 5.29, 9.02], [4.49, 4.15, 2.8], [2.46, 6.45, 7.03], [11.16, 3.83, 3.11], [3.53, 6.62, 1.54], [9.87, 9.89, 1.56], [6.62, 4.59, 4.8], [7.09, 9.43, 7.13]], "Si": [[6.21, 0.68, 4.05], [4.49, 2.16, 0.54], [11.18, 9.89, 8.27], [7.57, 9.44, 3.28], [3.48, 0.34, 2.57], [5.39, 8.93, 9.41], [2.88, 9.0, 3.27], [4.22, 1.64, 9.09], [9.58, 2.72, 9.98], [2.86, 10.48, 8.26], [7.74, 3.52, 8.64], [11.29, 9.09, 3.99], [10.95, 4.92, 0.28], [6.15, 8.11, 0.76], [9.69, 11.22, 10.48]]}}, "density": {"method": "The volume that VASP's r²SCAN+rVV10 gave after the learned potential's quench.", "known_error": "It was 4% from the measured density (root mean square) in 45 oxide glasses and dense films.", "g_per_cm3": 2.36}, "thermal_conductivity": {"method": "Calculated by the harmonic theory of Allen and Feldman, in r²SCAN+rVV10 without spin, by our plane-wave PAW DFT code. That relaxed the cell's atoms again at its volume, to 0.003 eV/Å, and found its force constants by perturbation theory, at 500 eV and Γ. They were interpolated to 4×4×4 wavevectors, with the long-ranged forces of the Born charges. A mode's diffusivity sums its couplings to the others by the heat flux, and we gave that sum's delta function a Gaussian's standard deviation of 1.5 meV, which is four spacings of the lower half of the modes. The modes have Bose–Einstein statistics, and the structure is frozen at every temperature. Anharmonicity, the long free paths of sound waves, any electrons' heat and a film's interfaces are left out.", "known_error": "It usually reads low, and it failed its check on films. For about 55 bulk oxide glasses at room temperature, it gave a median 0.8 of the measured value, and 0.65 to 1.1 for eight in ten. About a quarter of those were measured as diffusivities, which we multiplied by our own heat capacities. For 19 oxide and nitride films the median was 0.8 too, but that range was 0.5 to 1.6, and it predicted the changes between one laboratory's films no better than assuming none. In–Zn and In–Ga–Zn oxides read 0.45 to 0.75, and no oxide of Hf or Zr could be checked. Other temperatures are nearly unchecked, and the cold values can be much lower still, as Si₃N₄'s was at 100 K.", "at_300_k_w_per_m_k": 0.919, "along_x_y_and_z_at_300_k_w_per_m_k": [0.898, 0.92, 0.938], "by_temperature_w_per_m_k": {"100 K": 0.483, "150 K": 0.653, "200 K": 0.77, "250 K": 0.855, "300 K": 0.919, "400 K": 1.01, "500 K": 1.06, "600 K": 1.1}}, "dielectric_response": {"method": "Perturbation theory in r²SCAN+rVV10 by our DFT code, on a shifted 2×2×2 mesh, with the ions' part from the harmonic modes at Γ. One soft mode can dominate that part in a cell.", "known_error": "These weren't themselves checked against measurements. In 356 oxide cells both constants were a median 2% above those of a method in VASP, whose static constant erred by about 25% against measured oxides. That one was 1.6 to 1.8 times too high for five of nine films with much La or Zr, and only 0.4 to 0.6 of the four highest measured constants, those of Nb₂O₅, SrTa₂O₆, LaLuO₃ and a bismuth borate.", "electronic_dielectric_constant": 2.24, "static_dielectric_constant": 4.44, "mean_born_charges_e": {"Al": 2.73, "O": -1.6, "P": 3.55, "Si": 3.16}}, "run_times": ["r²SCAN+rVV10 relaxation, perturbation theory with a field and Allen–Feldman sums in our DFT code (103 atoms): 439 s on 16 vCPUs (AMD EPYC)."]}